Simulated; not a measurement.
{"formula": "La2Sc2Bi2P", "space_group": "I4/mmm", "property": "Bader charges", "method": {"name": "r²SCAN+rVV10, with Bader's analysis of the density", "program": "our DFT code", "known_error": "In our tests on over 100 crystals, our DFT code's and VASP's mean charges of an element differed by 0.01 e in the median, and by about 0.3 e at most, in perchlorates, where our DFT code's match a calculation with all the electrons."}, "notes": ["A Bader charge is not an oxidation state: in a salt it's usually smaller, and in an alloy it also counts how the atoms share the space.", "Our own script averages the atoms' charges, and gives any maximum of the density on a bond between two like atoms of a non-metal or metalloid to those atoms.", "Electrons between the atoms, as in an electride, count as an atom's unless the density has a maximum there.", "The values leave out spin–orbit coupling."], "values": {"mean_charges_e": {"La": 1.33, "Sc": 1.49, "Bi": -1.77, "P": -2.12}, "mean_basin_volumes_Å3": {"La": 27.7, "Sc": 12.3, "Bi": 46.7, "P": 25.9}}, "structure": {"cell": {"a": 4.872, "c": 16.793}, "sites": [["La", "4e", 0, 0, 0.1695], ["Sc", "4c", 0, 0.5, 0], ["Bi", "4e", 0, 0, 0.3705], ["P", "2a", 0, 0, 0]], "relaxed_in": "r²SCAN+rVV10", "starting_structure": "a calculated one from the Alexandria database"}, "ground_state": {"method": "r²SCAN+rVV10", "program": "our DFT code", "energy_above_hull_meV_per_atom": 98, "magnetic_order": "none"}, "run_times": {"this_property": ["Our DFT code, r²SCAN+rVV10 single point with Bader charges (7 atoms, 400 k-points): 23 s on 4 vCPUs (AMD EPYC)."]}}